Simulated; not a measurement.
{"formula": "Li2AgSb", "space_group": "F-43m", "property": "piezoelectric response", "method": {"name": "r²SCAN, from the Berry phases and stresses of strained cells, the Born charges and the vibrations at Γ, at 0 K", "program": "dft", "known_error": "In our tests of r²SCAN on three crystals like wurtzite, d₃₃ was 2 to 20% from the measured one, and a soft crystal's coefficients, or those whose electrons' and atoms' parts largely cancel, can be much further off."}, "notes": ["The coefficients are the independent ones of one domain, in Voigt's notation, with x along a and y in the plane of a and b. e is for a held strain, and d for a free crystal. Both change sign in the inverted crystal.", "The values leave out spin–orbit coupling.", "The remaining notes are on the crystal's structure and ground state.", "With spin–orbit coupling a gap in r²SCAN is usually too narrow, so it needn't be nearer the real one than the gap without."], "caution": "Some of these results are doubtful; see the notes after them.", "values": {"largest_longitudinal_e_C_per_m2": 0.05, "largest_longitudinal_d_pC_per_N": 0.5, "largest_shear_d_pC_per_N": 0.8, "size_of_hydrostatic_d_pC_per_N": 0.0, "largest_longitudinal_g_mV_m_per_N": 1.9, "largest_thickness_coupling_k2_percent": 0.0, "largest_shear_thickness_coupling_k2_percent": 0.0, "largest_clamped_film_e31f_C_per_m2": 0.04, "largest_harvesting_figure_GPa": 0.01, "e_C_per_m2": {"e14": 0.04}, "d_pC_per_N": {"d14": 0.8}, "elastic_constants_GPa": {"C11": 59.7, "C12": 45.9, "C44": 52.2}}, "structure": {"cell": {"a": 6.615}, "sites": [["Li", "4a", 0, 0, 0], ["Li", "4c", 0.25, 0.25, 0.25], ["Ag", "4b", 0.5, 0.5, 0.5], ["Sb", "4d", 0.75, 0.75, 0.75]], "relaxed_in": "r²SCAN", "starting_structure": "a measured one from the Crystallography Open Database"}, "ground_state": {"method": "r²SCAN", "program": "dft", "energy_above_hull_meV_per_atom": 0, "magnetic_order": "none"}, "notes_on_the_results": {"notes": ["The longitudinal e is largest in size along [111], at +0.05 C/m². Of that, −0.27 comes from the electrons with the atoms held, and +0.32 from the atoms' shifts, to which the vibration at 107 cm⁻¹ (54% Ag and 45% Sb, by kinetic energy) gives +0.35.", "A plate's most nearly longitudinal thickness vibration has a coupling k² of under 0.1%, however the plate is cut. A shear thickness vibration's k² is under 0.1% in any cut.", "In a film that its substrate holds in the plane, the transverse coefficient e₃₁,f, which is the charge on its faces for a stretch in the plane, is up to 0.04 C/m² in size, with the film's normal along [001]. The harvesting figure e₃₁,f²/ε is under 0.1 GPa.", "In size, the largest longitudinal d is 0.5 pC/N, along [111]. The largest voltage coefficient g of a plate with electrodes on its faces, which is d over the free crystal's permittivity, both along its normal, is 1.9 mV m/N, along [111]. The largest shear coefficient of any cut is 0.8 pC/N in size, with the field along [001], and the shear in the plane normal to the field. The crystal isn't polar, so an equal pressure on all sides gives no polarisation.", "No total e here reaches 0.1 C/m², and two programs' values can differ by 0.02 C/m², so e and the figures that follow from it are rough.", "A run warned that its k-mesh is coarse for the Berry phase, since the states at two neighbouring points overlap by only 0.76. So e and the figures that follow from it may be off, by an amount that we haven't tested.", "The remaining notes are on the crystal's structure and ground state.", "Learned potentials relaxed some other structures of this formula and put them higher, and DFT didn't calculate them, so one may still be lower.", "Without spin–orbit coupling, a narrow gap in r²SCAN of a compound of Sb, Te, Hg or Tl can be too wide as well as too narrow."]}, "run_times": {"this_property": ["r²SCAN DFPT Γ-point phonons, permittivity and Born charges with their ground state (4 atoms, 8×8×8 k-mesh, further k-points of its own for the field's response): 30 s on 4 vCPUs (AMD EPYC).", "r²SCAN single point with Berry-phase polarisation, 3 runs (4 atoms, 10×10×10 k-mesh): 7 to 13 s each on 4 vCPUs (AMD EPYC), summing to 33 s.", "Together these used 4.2 vCPU-minutes."]}}